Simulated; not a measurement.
{"formula": "Na4Ce2Br9", "space_group": "P-3c1", "property": "magnetic ground state among collinear orders", "method": {"name": "r²SCAN+U (U = 1 eV on Ce)", "program": "dft", "known_error": "On oxides and halides of Ce and uranium we have tested it on only two measured magnets, which are too few to give its error."}, "notes": ["The moments are spins alone, and a site's is that within a sphere whose radius is about 0.4 of its atom's shortest bond.", "The electrons with a U may settle in several states, and this is the lowest that a search found in this cell. The moment on Ce is the spin alone, without the orbital moment, which opposes the spin and is usually larger.", "In our tests on UO₂, CeO₂ and CeF₃, the gap in r²SCAN+U was about 1 to 3 eV too narrow (against the measured gaps in Chen and Kaltsoyannis, J. Phys. Chem. C 126, 11426, 2022; Lukens et al., Chemical Science, 2023; and Itoh et al., Journal of Luminescence, 2009)."], "caution": "Some of these results are doubtful; see the notes after them.", "structure": {"cell": {"a": 7.501, "c": 20.096}, "sites": [["Na", "4d", "1/3", "2/3", 0.0135], ["Na", "4d", "1/3", "2/3", 0.3238], ["Ce", "4c", 0, 0, 0.1536], ["Br", "6f", 0.3139, 0, 0.25], ["Br", "12g", 0.0229, 0.3577, 0.9161]], "relaxed_in": "r²SCAN+U (U = 1 eV on Ce)", "starting_structure": "a calculated one from the Alexandria database"}, "values": {"magnetic_order": "ferromagnetic", "kind_of_order_is_decided_in_this_method": false, "net_moment_μB_per_formula_unit": 3.0, "magnetisation_T": 0.071, "site_moments_μB": {"Ce": 1.33}, "list_of_orders": [{"order": "spins opposed in none of the Ce–Ce pairs at 3.87 Å, none at 6.17 Å and 2/3 at 7.50 Å", "energy_meV_per_magnetic_atom": 0.0}, {"order": "parallel spins", "energy_meV_per_magnetic_atom": 0}, {"order": "spins opposed in none of the Ce–Ce pairs at 3.87 Å, all at 6.17 Å and none at 7.50 Å", "energy_meV_per_magnetic_atom": 0.0}, {"order": "spins opposed in none of the Ce–Ce pairs at 3.87 Å, all at 6.17 Å and 2/3 at 7.50 Å", "energy_meV_per_magnetic_atom": 0.0}, {"order": "spins opposed in all of the Ce–Ce pairs at 3.87 Å, none at 6.17 Å and none at 7.50 Å (0.7 to 1.3 μB on Ce)", "energy_meV_per_magnetic_atom": 106}]}, "ground_state": {"method": "r²SCAN+U", "program": "dft", "energy_above_hull_meV_per_atom": 23}, "notes_on_the_results": {"notes": ["By their coarse meshes of k-points, the list's energies can be several meV off.", "The magnetic order is undecided, since the lowest states are too close to rank with confidence. One of them has opposed spins and no net moment, and the values are for another.", "This is the lowest state found from 11 collinear starts. The list's distances and energies, per Ce, are from rougher runs with fewer k-points, on the structure relaxed from parallel spins. The list leaves out further states, from +59 up."]}}